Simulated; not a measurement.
{"property": "migration barrier of a dopant or an impurity", "host": "ZnS", "host_structure": "zinc-blende", "guest": "Ni", "defect": "interstitial Ni", "charge": 1, "unpaired_electrons": 1, "choice_of_charge": "A rough first look in r²SCAN tried the charges +2, +1 and 0. This one was taken as the lowest of those over part of the gap. It needn't be the stable one at a given Fermi level.", "definition": "The highest point of the lowest path that was found on which the guest can travel without end in at least one direction, counted from the defect's lowest form (a form is a relaxed local minimum), at a fixed charge and spin. As for diffusion in equilibrium, the path needn't pass through that form, though a guest that starts there has to get out of it first. The guest may take a host atom's site while that atom stays beside it (within 3.3 Å for the lowest form, unless the path has a lower one, and about 4.7 Å on the way, or 0.3 Å more in the larger cell). It leaves out the energy to form the defect, and any trapping at others.", "method": "Plane-wave PAW DFT in our DFT code, on the host's r²SCAN lattice, with the supercell fixed and all atoms free. Forms were relaxed from many starts and joined by climbing-image elastic bands, in r²SCAN at 420 eV, in 64 sites with 2×2×2 k-points. The search then went on from its low forms and hops in 216 sites with one mean-value k-point. In all it took 59 relaxations and 42 bands in r²SCAN. r²SCAN's barrier is from single points on the deciding structures, at 520 eV with 2×2×2 k-points. HSE06's adds to each of those the change from r²SCAN to HSE06 in the 64-site cell, where both relaxed the forms and the bands. HSE06 had no search of its own. The number of unpaired electrons was held, and a path on which it changes could be lower. A charged cell has a uniform background, and no correction, which would nearly cancel in a barrier. There is no zero-point, thermal, spin–orbit or added dispersion term.", "known_errors": "Against measured barriers of interstitials, r²SCAN missed 13 in covalent semiconductors, mostly silicon, by 0.11 eV on average (at worst 0.75 too low); 5 of H, Li and He in TiO₂, SnO₂ and In₂O₃ by 0.42 eV on average (at worst 1.15 too low); and 10 loosely measured ones, most in nitrides, by 0.43 eV on average (at worst 1.15 too low). HSE06 did about as well. None was of a halogen or in HfO₂, ZrO₂ or Al₂O₃, and a measured barrier can include trapping or be along a harder direction. The search can miss a lower form or path. A second one, with other random starts and twice the effort, moved 3 of 97 barriers by over 0.1 eV. VASP, on the same structures, came within 0.02 eV of 18 r²SCAN barriers of closed-shell defects in hosts with a gap, on average, and 0.11 at worst.", "doubts": ["Some of these results are doubtful; see the notes after them."], "migration_barrier_eV": {"r2SCAN": 0.28, "HSE06": null}, "r2SCAN_barrier_is_for_travel": "in all three dimensions", "why_null": {"HSE06": "Its elastic band in the smaller cell didn't converge to a saddle."}, "directions": {"about": "These are r²SCAN's as relaxed, and those by extent count from form A. Directions and planes are in the conventional cell, and stand for their equivalents, which together may span more dimensions than one path does. All but the lowest had a lighter search, and so are upper bounds.", "r2SCAN_barriers_by_extent_of_travel_eV": {"in all three dimensions": 0.29}}, "path": {"about": "Structures and energies here are r²SCAN's as relaxed, before the final single points, and energies count from form A. A letter stands for all of a form's copies by symmetry, and a hop may be taken either way. Up to five of the lowest forms are listed, with those on the path. Other atoms than those named may lie well off their sites.", "forms": {"A": {"r2SCAN_energy_eV": 0.0, "is": "Ni between the sites. Nearest to the guest are 3 S at 2.20 to 2.28 Å and 3 Zn at 2.55 to 2.64 Å."}, "B": {"r2SCAN_energy_eV": -0.01, "is": "Ni between the sites. Nearest to the guest are 4 S at 2.33 to 2.37 Å and 6 Zn at 2.75 to 2.82 Å."}, "C": {"r2SCAN_energy_eV": 0.24, "is": "Ni between the sites. Nearest to the guest are 4 Zn at 2.49 to 2.53 Å and 6 S at 2.56 to 2.78 Å."}}, "hops": [{"hop": 1, "between": ["B", "A"], "largest_moves": "Ni by 0.5 Å", "r2SCAN_energies_along_it_eV": [0.0, -0.01, 0.0, 0.0, 0.0]}, {"hop": 2, "between": ["A", "A"], "largest_moves": "Ni by 2.9 Å", "r2SCAN_energies_along_it_eV": [0.0, 0.1, 0.28, 0.25, 0.25, 0.29, 0.1, 0.0], "is_the_highest": true, "its_moments_or_occupations_change_on_the_way": true}], "a_sequence_of_hops_that_repeats": [1, 2, 1], "at_the_highest_saddle": "Nearest to the guest are 3 S at 2.32 Å and 3 Zn at 2.45 Å."}, "r2SCAN_as_relaxed_by_sites_in_the_supercell_eV": {"64": 0.3, "216": 0.3}, "structures": {"about": "The cells are the host's r²SCAN ones. The atoms are those within 4.5 Å of the guest, in Å from it, as r²SCAN relaxed them. The saddle needn't lie beside the lowest form.", "space_group": "F-43m (216)", "conventional_cell_ang": [[5.389, 0.0, 0.0], [0.0, 5.389, 0.0], [0.0, 0.0, 5.389]], "supercell_ang": [[0.0, -16.167, 0.0], [-16.167, 0.0, 0.0], [0.0, 0.0, -16.167]], "lowest_form": ["Ni 0.00 0.00 0.00", "S -1.04 -1.64 -1.03", "S 1.70 1.13 -1.01", "S -1.02 1.13 1.70", "Zn 0.32 -0.20 -2.52", "Zn -2.52 -0.20 0.33", "Zn 0.31 2.60 0.32", "S 1.67 -1.58 1.67", "Zn 0.34 -3.00 0.34", "Zn 3.08 -0.24 0.34", "Zn 0.34 -0.24 3.08", "S -1.05 1.14 -3.76", "S -3.76 1.14 -1.05", "S -1.05 3.84 -1.05", "Zn -2.39 2.48 -2.39", "S 1.67 -1.59 -3.74", "S -3.74 -1.59 1.68"], "highest_saddle": ["Ni 0.00 0.00 0.00", "S 0.44 2.24 -0.43", "S -2.24 -0.44 -0.43", "S 0.43 -0.43 2.24", "Zn 2.02 0.97 0.98", "Zn -0.97 -2.02 0.98", "Zn -1.03 1.03 -1.97", "Zn 1.79 -1.79 -1.74", "S 0.42 -0.42 -3.08", "S 3.19 -0.46 -0.42", "S 0.46 -3.19 -0.42", "Zn -0.92 3.61 0.94", "Zn -3.61 0.92 0.94", "Zn -0.92 0.92 3.63", "S -2.26 2.26 2.27", "Zn 1.84 3.60 -1.79", "Zn -3.60 -1.84 -1.79", "Zn 1.83 -1.83 3.60"]}, "notes_on_the_results": {"doubts": ["The lowest form's or the saddle's largest moves, in the smaller cell and then in HSE06, add up to over 0.8 Å, so HSE06's value is less sure."]}, "warnings_in_any_run_including_those_set_aside": {"cutoff_below_recommended": "The cutoff of 420 eV is below the recommended 500 eV.", "changed_orbitals": "An atom's p, d or f electrons moved to other orbitals or atoms between two SCF runs.", "lost_moment": "An atom or the cell lost its initial magnetic moment.", "changed_spin": "The magnetic moment of an atom or the cell changed by 0.2 Bohr magnetons between two SCF runs.", "neb_electronic_states": "The barrier may be based on energies from two different electronic states.", "barrier_in_doubt": "The path is highest at an end point, so it has no barrier, to the accuracy of force_tolerance.", "neb_end_point": "The first end point has a residual force of 0.146 eV/Å, so the barrier from this end point is underestimated."}, "run_times": ["a first look at one charge, with several r²SCAN relaxations side by side, in our DFT code (65 atoms): 1,030 s on 16 vCPUs (AMD EPYC).", "a stretch of the search, which is many r²SCAN relaxations and elastic bands, in our DFT code, 8 runs (65 atoms): 1,692 to 8,396 s each on 16 vCPUs (AMD EPYC).", "r²SCAN single point, in our DFT code, 2 runs (65 atoms): 41 to 107 s each on 16 vCPUs (AMD EPYC).", "a stretch of the search, which is many r²SCAN relaxations and elastic bands, in our DFT code (217 atoms): 6,300 s on 32 vCPUs (AMD EPYC).", "r²SCAN single point, at the higher cutoff and on the finer mesh, in our DFT code, 3 runs (217 atoms): 518 to 838 s each on 16 vCPUs (AMD EPYC).", "r²SCAN single point, at the higher cutoff and on the finer mesh, in our DFT code, 3 runs (217 atoms): 456 to 763 s each on 32 vCPUs (AMD EPYC).", "relaxations in r²SCAN and then in HSE06, in our DFT code, 2 runs (65 atoms): 1,012 to 1,029 s each on 16 vCPUs (AMD EPYC).", "elastic bands in r²SCAN and then in HSE06, with their ends' relaxations, in our DFT code (65 atoms): 3,461 s on 16 vCPUs (AMD EPYC).", "elastic bands in r²SCAN and then in HSE06, with their ends' relaxations, in our DFT code, 2 runs (65 atoms): 2,189 to 2,887 s each on 32 vCPUs (AMD EPYC, Intel Xeon).", "HSE06 single point, in our DFT code (65 atoms): 490 s on 16 vCPUs (AMD EPYC)."]}